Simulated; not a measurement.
{"formula": "YPdCu", "space_group": "Cmcm", "property": "plasma frequency and Fermi velocity", "method": {"name": "r²SCAN", "program": "The DFT code and BoltzTraP2 26.3.1", "known_error": "In our tests on 28 metals, its plasma frequencies missed the measured ones by 13% in the median and were mostly too high, most of all in the magnets Fe and FeSn, at 1.7 and 2.6 times the measured."}, "notes": ["BoltzTraP2 interpolated the bands from 5769 irreducible k-points. The sums over the Fermi surface are at 300 K, without spin–orbit coupling. The plasma frequency is Drude's, unscreened. All electrons are taken to have one mean free path λ, which isn't calculated. Correlations that make electrons heavier are left out."], "structure": {"cell": {"a": 4.213, "b": 9.686, "c": 5.475}, "sites": [["Y", "4c", 0, 0.2971, 0.25], ["Pd", "4c", 0, 0.5915, 0.25], ["Cu", "4a", 0, 0, 0]], "relaxed_in": "r²SCAN", "starting_structure": "a calculated one from the Alexandria database"}, "values": {"plasma_frequency_eV": 4.07, "rms_fermi_velocity_1e5_m_per_s": 4.67, "resistivity_times_mean_free_path_1e-16_ohm_m2": 15.1, "lowest_plasma_frequency_eV": 3.17, "highest_plasma_frequency_eV": 4.63, "resistivity_times_mean_free_path_along_best_axis_1e-16_ohm_m2": 12.8, "resistivity_times_mean_free_path_along_worst_axis_1e-16_ohm_m2": 22.8}, "ground_state": {"method": "r²SCAN", "program": "dft", "energy_above_hull_meV_per_atom": 48, "magnetic_order": "none"}, "notes_on_the_results": {"notes": ["The plasma frequency is 4.63 eV along a, 4.26 along c and 3.17 along b, with a root mean square of 4.07. On their own k-mesh, these sums have 0.54 states per eV and atom at the Fermi level.", "The resistivity times λ is 12.8 × 10⁻¹⁶ Ω m² along a, 12.9 along c and 22.8 along b, with a harmonic mean of 15.1."]}, "run_times": {"this_property": ["r²SCAN single point with band energies (6 atoms, 384 k-points, bands at 120 k-points): 18 s on 4 vCPUs (AMD EPYC).", "r²SCAN single point with band energies, 12 runs (6 atoms, 384 k-points): from 10 s (bands at 308 k-points) to 19 s (bands at 1,443 k-points) on 16 vCPUs (AMD EPYC), summing to 2.6 min.", "BoltzTraP2, band interpolation and Boltzmann transport, 4 runs (6 atoms, 5 bands): from 6 s (120 irreducible k-points) to 24 s (2,100 irreducible k-points) on 4 vCPUs (Intel Xeon), summing to 44 s.", "BoltzTraP2, band interpolation and Boltzmann transport (6 atoms, 5 bands, 5,769 irreducible k-points): 1.9 min on 32 vCPUs (AMD EPYC).", "Together these used 1.7 vCPU-hours."]}}